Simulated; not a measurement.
{"formula": "KTb2CuS4", "space_group": "Cmcm", "property": "relaxed structure and formation energy", "method": {"name": "r²SCAN", "program": "our DFT code", "known_error": "On compounds of trivalent lanthanides with 4f in the core in our tests, it missed measured volumes by 1.5% and five formation enthalpies by 0.1 eV per atom on average. Its competing phases and elements may have used one too. Put on one zero, their energies agreed within 0.13 meV per atom in nine of ten, but about one magnetic run in fifty ended in another state."}, "notes": ["A learned potential took the relaxation's first steps, and DFT finished it. No distortion of lower symmetry was looked for, except any that an order of spins or orbitals brings, so the crystal may be unstable against one.", "The hull is built from a list of measured and predicted phases of these elements, in the same method. Most of those were relaxed by a learned potential and then loosely by DFT, which in a few left the potential's cell as it was.", "A label such as S1 counts that element's sites, in the structure's order.", "The formation energy is relative to bcc K, hcp Tb (taken without spin, though weak 5d moments would lower that metal by about 20 meV per atom in r²SCAN with 4f frozen), fcc Cu and orthorhombic S₈.", "Our list of phases has no other structure of this formula, so none was compared.", "Tb is calculated as trivalent, with its 4f electrons held in the core, so their moment and levels are left out. Its PAW file is pslibrary's, regenerated with an added f projector that was set by agreement with VASP.", "Holding 4f in the core leaves false steps in formation energy from one lanthanide to the next. The energy above the hull mostly cancels these steps. A frozen 4f shell overstates the lanthanides' contraction. In our r²SCAN tests against measured cells, insulators' volumes were typically 2% too large with Pr or Nd and 1 to 2% too small with Dy to Tm, against 0.5% too large with Y, La or Lu.", "r²SCAN puts Cu's and Ag's filled d levels too high, so such a compound's gap is typically 0.6 to 1.1 eV too narrow, and can close."], "structure": {"cell": {"a": 3.96, "b": 13.501, "c": 13.713}, "sites": [["K", "4c", 0, 0.1085, 0.25], ["Tb", "8f", 0, 0.3655, 0.0628], ["Cu", "4c", 0, 0.8369, 0.25], ["S", "4a", 0, 0, 0], ["S", "4c", 0, 0.4303, 0.25], ["S", "8f", 0, 0.2632, 0.6121]], "relaxed_in": "r²SCAN", "before_relaxation": {"source": "a measured one from the Crystallography Open Database", "space_group": "Cmcm", "cell": {"a": 3.968, "b": 13.424, "c": 13.71}, "sites": [["K", "4c", 0, 0.1095, 0.25], ["Tb", "8f", 0, 0.3659, 0.0629], ["Cu", "4c", 0, 0.8376, 0.25], ["S", "4a", 0, 0, 0], ["S", "4c", 0, 0.4325, 0.25], ["S", "8f", 0, 0.2641, 0.6111]]}}, "values": {"formation_energy_eV_per_atom": -1.934, "energy_above_hull_meV_per_atom": 0, "band_gap_eV": 1.15, "gap_is_direct": false, "least_direct_gap_eV": 1.25, "density_g_per_cm3": 4.97, "volume_Å3_per_atom": 22.91, "magnetic_order_without_4f_moments": "none", "dimensions_of_bonding": 3, "is_polar": false, "nearest_neighbours_Å": {"Cu–S": 2.32, "Tb–S": 2.71, "K–S": 3.12}, "neighbours": {"K": "8 S (2 at 3.12, 4 at 3.24 and 2 at 3.73 Å) and 3 Cu (2 at 3.66 and 1 at 3.67 Å) [1 more S at 4.34 Å]", "Tb": "6 S at 2.71 to 2.82 Å and 2 Cu at 3.26 Å [TbS₆ octahedron, angles 84 to 95°]", "Cu": "4 S (2 at 2.32 and 2 at 2.35 Å) and 4 Tb at 3.26 Å [CuS₄ tetrahedron, angles 108 to 115°]", "S1": "4 Tb at 2.82 Å and 2 K at 3.73 Å", "S2": "2 Cu at 2.35 Å (115° apart), 2 Tb at 2.71 Å and 2 K at 3.12 Å", "S3": "1 Cu at 2.32 Å, 3 Tb (2 at 2.72 and 1 at 2.77 Å) and 2 K at 3.24 Å"}, "shortest_distances_of_other_pairs_Å": {"K–K": 3.96, "Tb–Tb": 3.96, "Cu–Cu": 3.96}, "lowest_mixture_of_other_formulas": [{"formula": "K2Tb4Cu4S9", "space_group": "C2/m", "share_of_atoms": 0.594, "formation_energy_eV_per_atom": -1.66, "structure_is_by_analogy": true}, {"formula": "KTbS2", "space_group": "R-3m", "share_of_atoms": 0.25, "formation_energy_eV_per_atom": -2.187, "structure_is_from": "the Materials Project"}, {"formula": "Tb2S3", "space_group": "Pnma", "share_of_atoms": 0.156, "formation_energy_eV_per_atom": -2.41, "structure_is_from": "the Materials Project"}], "energy_above_that_mixture_meV_per_atom": -25}, "measured": ["Measured at an unlisted temperature: a = 3.968 Å, b = 13.424 Å and c = 13.710 Å (Yao et al., Journal of Solid State Chemistry 176, 5, 2003; COD 1533262). The relaxed volume is 0.4% larger. In the measured cell, the relaxed fractional coordinates put every atom within 0.03 Å of its measured place.", "Measured: volume 22.82 Å³/atom (diffraction)."], "notes_on_the_results": {"notes": ["Through its 6 S, Tb shares edges with 5 Tb and 2 Cu, and corners with 3 Tb (Tb–S–Tb 142 to 180°) and 1 Cu. Through its 4 S, Cu shares edges with 4 Tb, and corners with 2 Tb and 2 Cu (Cu–S–Cu 115°). That count leaves out K.", "The relaxed crystal is itself among the listed phases, one from the Materials Project, and the Materials Project or the COD lists a sample in its space group.", "No moments survive from a start with parallel spins.", "The band gap is indirect, from Γ to the zone-boundary point k = (0, 1, 0). The least direct gap lies at the zone-boundary point k = (0, 1, 0). Here k is in the reciprocal axes of the conventional cell."]}, "run_times": {"relaxation_and_ground_state": ["Our DFT code, r²SCAN single point (16 atoms, 24 k-points, spin-polarised): 17 s on 4 vCPUs (AMD EPYC).", "Our DFT code, r²SCAN single point (16 atoms, 180 k-points): 9 s on 16 vCPUs (AMD EPYC).", "Our DFT code, r²SCAN relaxation (16 atoms, 24 k-points, 5 steps): 19 s on 4 vCPUs (AMD EPYC).", "Our DFT code, r²SCAN single point with band energies (16 atoms, 24 k-points, bands at 82 k-points): 11 s on 16 vCPUs (AMD EPYC).", "Our DFT code, r²SCAN single point with band energies, 2 runs (16 atoms, 24 k-points): 13 s (bands at 10 k-points) and 17 s (bands at 21 k-points) on 4 vCPUs (AMD EPYC).", "Together these used 9.7 vCPU-minutes."]}}